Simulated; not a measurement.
{"formula": "Rb2RuF8", "space_group": "C2/m", "property": "electric field gradients and quadrupole couplings", "method": {"name": "r²SCAN", "program": "dft", "known_error": "In our tests on 74 crystals, none a known magnet or with a U, 83 quadrupole couplings lay typically 10% from the measured ones, but small ones can be far off, and in four salts with nearly degenerate d orbitals Fe's Mössbauer splittings were mostly 1.6 to 3 times too large."}, "notes": ["The gradients are for atoms at rest. Vzz is the tensor's principal value of largest size. A coupling is the size of eQVzz/h, for the isotope's tabulated quadrupole moment Q (Stone, IAEA, INDC(NDS)-0833, 2021). A site's number counts its element's sites in the structure's order.", "The gradients are those of the magnetic state, whose order, uneven filling of the orbitals or slight distortion can give a site a gradient or an asymmetry that the structure's symmetry forbids. Where it makes a site's atoms differ, the largest is given. An NQR line leaves out the hyperfine field of that order, which would split it.", "The remaining notes are on the crystal's structure and ground state.", "r²SCAN can choose the wrong magnetic order, or give one to a crystal that really has none."], "caution": "The crystal's structure or ground state is in some doubt; see the notes after the results.", "structure": {"cell": {"a": 11.521, "b": 8.273, "c": 5.053, "beta": 113.43}, "sites": [["Rb", "4i", 0.3269, 0, 0.6994], ["Ru", "2a", 0, 0, 0], ["F", "4i", 0.0983, 0, 0.7841], ["F", "4i", 0.4339, 0, 0.3017], ["F", "8j", 0.1064, 0.159, 0.2382]], "relaxed_in": "r²SCAN", "starting_structure": "a calculated one from the Alexandria database"}, "values": {"sites": {"Rb": {"Vzz_1e21_V_per_m2": -4.69, "asymmetry": 0.44, "Vzz_axis": "towards a neighbouring F", "isotope": "87Rb", "quadrupole_coupling_size_MHz": 15.1, "highest_NQR_line_MHz": 7.81}, "Ru": {"Vzz_1e21_V_per_m2": -2.93, "asymmetry": 0.21, "isotope": "101Ru", "quadrupole_coupling_size_MHz": 32.6, "highest_NQR_line_MHz": 9.68}, "F1": {"Vzz_1e21_V_per_m2": 13.8, "asymmetry": 0.01}, "F2": {"Vzz_1e21_V_per_m2": 25.9, "asymmetry": 0.06}, "F3": {"Vzz_1e21_V_per_m2": 14.0, "asymmetry": 0.11}}}, "ground_state": {"method": "r²SCAN", "program": "dft", "energy_above_hull_meV_per_atom": 43, "magnetic_order": "ferrimagnetic", "kind_of_order_is_decided_in_this_method": false}, "notes_on_the_results": {"notes": ["The remaining notes are on the crystal's structure and ground state.", "The magnetic order is undecided, since the lowest states are too close to rank with confidence.", "Without a U, the gap in r²SCAN of a compound with moments on an open d shell can be several times too narrow.", "The ground state leaves out spin–orbit coupling, which is strong on Ru, and can change or remove the moments, and with them the order and any gap."]}, "run_times": {"this_property": ["r²SCAN single point with electric field gradients (22 atoms, 96 k-points, spin-polarised): 2.6 min on 4 vCPUs (Intel Xeon)."]}}